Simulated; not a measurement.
{"formula": "WO2F", "space_group": "Pc", "property": "Bader charges", "method": {"name": "r²SCAN+U (U = 3 eV on W), with Bader's analysis of the density", "program": "our DFT code", "known_error": "In our tests on over 100 crystals, our DFT code's and VASP's mean charges of an element differed by 0.01 e in the median, and by about 0.3 e at most, in perchlorates, where our DFT code's match a calculation with all the electrons."}, "notes": ["Sites are numbered by element in the order of the structure's list, and are given only where an element's atoms differ by 0.05 e or more.", "A Bader charge is not an oxidation state: in a salt it's usually smaller, and in an alloy it also counts how the atoms share the space.", "Our own script averages the atoms' charges, and gives any maximum of the density on a bond between two like atoms of a non-metal or metalloid to those atoms.", "The values leave out spin–orbit coupling.", "The remaining notes are on the crystal's structure and ground state.", "The gap in r²SCAN+U may be too narrow, but a U on Mo or W can also open a gap in a crystal that is really a metal.", "The magnetic orders were compared without spin–orbit coupling, which is strong on W, and can change which is lowest.", "r²SCAN+U can choose the wrong magnetic order, or give one to a crystal that really has none.", "A U can give moments to a compound with one d electron that really has none, as it does the metal SrVO₃, and VO₂, whose ions really pair.", "With a U, an order of the d orbitals can distort a crystal far more than it really does."], "caution": "The crystal's structure or ground state is in some doubt; see the notes after the results.", "structure": {"cell": {"a": 5.536, "b": 5.561, "c": 9.344, "beta": 126.29}, "sites": [["W", "2a", 0, 0.2233, 0], ["W", "2a", 0.4446, 0.2761, 0.4994], ["O", "2a", 0.1778, 0.0429, 0.4987], ["O", "2a", 0.2297, 0.25, 0.2543], ["O", "2a", 0.2395, 0.4558, 0.9977], ["O", "2a", 0.7143, 0.2511, 0.7456], ["F", "2a", 0.6878, 0.0219, 0.0011], ["F", "2a", 0.7453, 0.4992, 0.0024]], "relaxed_in": "r²SCAN+U (U = 3 eV on W)", "starting_structure": "a calculated one from the Alexandria database"}, "values": {"mean_charges_e": {"W": 2.98, "O": -1.11, "F": -0.75}, "charges_of_unlike_sites_e": {"W1": 3.02, "W2": 2.93}, "mean_basin_volumes_Å3": {"W": 10.0, "O": 15.4, "F": 14.4}}, "ground_state": {"method": "r²SCAN+U", "program": "our DFT code", "energy_above_hull_meV_per_atom": 0, "magnetic_order": "antiferromagnetic"}, "notes_on_the_results": {"notes": ["The basins leave out 5% of the cell, where the density is under 0.001 electrons per bohr³.", "The remaining notes are on the crystal's structure and ground state.", "The crystal's structure is within 0.1 Å of space group Pmn2_1.", "The crystal's relaxation began in space group Cc with 8 atoms in the primitive cell, and didn't keep that symmetry.", "The lowest calculated mixture of competing phases rests on the fitted energy of W, with which that metal's compounds are usually off by 0.1 eV for each of its atoms, and seldom by over 0.3. Alloys and other metal-rich compounds of W are left out in r²SCAN+U, and one of them might lower the mixture.", "Against the structure on which the magnetic orders were first compared, the lowest one's relaxation shifts atoms by up to 0.32 Å.", "The ground state's band edges weren't searched for again with spin–orbit coupling, so its gap with that may be too wide."]}, "run_times": {"this_property": ["Our DFT code, r²SCAN+U single point with Bader charges (32 atoms, 100 k-points, spin-polarised): 4.2 min on 16 vCPUs (Intel Xeon)."]}}